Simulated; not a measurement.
{"title": "HF replacing OCH₃ on (*N)₂(*NH)Si(OCH₃), with H₂O as the proton's relay, on β-Si₃N₄(0001) with 6.0 NH₂ and 6.0 NH per nm²", "sort": "exchange of an end group", "process": "chemical etching, by neutral molecules or atoms in a vacuum, with no ions, light or solvent", "equation": "(*N)₂(*NH)Si(OCH₃) + HF(g) + H₂O(g) → (*N)₂(*NH)SiF + CH₃OH(g) + H₂O(g)", "notation": "A star marks an atom that is bound to the rest of the solid, a dot a dangling bond, and (g) one molecule or atom in the gas.", "surface": "β-Si₃N₄(0001) with 6.0 NH₂ and 6.0 NH per nm². On the reacting Si atom, OCH₃ took the place of NH₂.", "molecules": ["HF, hydrogen fluoride", "H₂O, water"], "series": [{"series": "A molecule breaks one of a surface atom's bonds (the etchant: HF; the surface: β-Si₃N₄(0001) with 6.0 NH₂ and 6.0 NH per nm²; the site: 1; the bond: to OCH₃; the atom's end groups: (OCH₃); the atom's bonds to the solid: 3)", "what_changes": "the proton's relay", "here": "H₂O"}, {"series": "A molecule breaks one of a surface atom's bonds (the etchant: HF; the proton's relay: H₂O; the surface: β-Si₃N₄(0001) with 6.0 NH₂ and 6.0 NH per nm²; the site: 1; the atom's bonds to the solid: 3; the kind of bond: an end group's)", "what_changes": "the atom's end groups", "here": "(OCH₃), bond to OCH₃"}, {"series": "A molecule breaks one of a surface atom's bonds (the etchant: HF; the proton's relay: H₂O; the atom's end groups: (OCH₃); the atom's bonds to the solid: 3; the kind of bond: an end group's)", "what_changes": "the surface and its site", "here": "β-Si₃N₄(0001) with 6.0 NH₂ and 6.0 NH per nm²; site 1; (*N)₂(*NH)Si(OCH₃); bond to OCH₃"}], "method": {"slab": "The slab was cut from the bulk crystal, with five atomic planes. Its lowest layers are held at the bulk's places, and their cut bonds are capped with H. Its top was annealed with the learned potential PET-MAD-S 1.6, and r²SCAN+rVV10 then chose among several forms. For this record DFT relaxed all but the 60 held atoms of the slab's 161 (Si₄₅CH₄₆N₆₈O), in a periodic cell of 13.16 by 13.16 Å at 120° (1.50 nm²) that is 25 Å high. The cell's sides and the held atoms' places were set beforehand, with our DFT code, another plane-wave PAW code.", "dft": "Plane-wave PAW DFT in VASP 6.6.1, with a cutoff of 500 eV, the Γ point alone, Gaussian smearing of 0.01 eV and a dipole correction. Each gas is one molecule in a box, at the same cutoff. The PAW datasets are VASP's C_GW_new, F_GW_new, H_GW, N_GW_new, O_GW_new and Si, whose projectors are applied in real space on slabs. Structures were converged on r²SCAN+rVV10's own forces, to 0.03 eV/Å unless a doubt says otherwise, by our optimiser, in which a learned potential only chooses the next point. Each energy is then a single point from a fresh start, with its total moment held at a whole number. Where a closed shell on a slab had orbitals that polarise easily, or a narrow gap, a start with opposed moments was tried too, and a triplet if that won, if the gap was narrow or, in r²SCAN+rVV10, if one atom had filled and empty levels close together. A molecule with a small gap was tried at other total moments. Other methods began from r²SCAN+rVV10's moments, and on a slab kept an open shell's total. The lowest state is given, and that search can miss a lower one. The values in HSE06-D3(BJ), rev-vdW-DF2 and RPBE are such single points on r²SCAN+rVV10's structures, and not those methods' own minima or saddles. RPBE has no dispersion term, so can put a state that dispersion binds, as it does a large adsorbed molecule, far too high. Short launches in RPBE start each run, seed its spins, and print the charges of r²SCAN+rVV10's orbitals, which they then hold still. Their energies and forces, of which VASP can warn, aren't used. HSE06's exact exchange is on VASP's coarser grid (PRECFOCK = Fast), which by an estimate puts about 1% of such cases off by 0.02 to 0.05 eV, or over 10% of a small value.", "search": "Paths were searched with the potential PET-MAD (PET-MAD-S 1.6, learned from r²SCAN without spin), with D3(BJ) added. From 1 choice of reacting atoms it relaxed 159 poses with the bonds half made, tried to climb from 9 of them to saddles, and drove the bonds from 16 other starts, and found 20 paths, repeats included. 6 of the lowest paths were then tried in DFT. Each saddle has a negative curvature in DFT, and was followed down on both sides. A lower path, or another reaction altogether, may exist. Any barrier between the gas and the path's start wasn't searched for in DFT. Beside those counts, a second search from 23 new starts, with another learned potential, offered DFT two further paths. The lowest product was also sought by a second search, from new starts. Adsorbed forms were then sought again, by 347 relaxations on PET-MAD, this time also keeping those in which a proton passes to a base. Some began on the nearby NH₂ groups, which was only tried for hydrogen halides. DFT relaxed 3 of the new forms, which gave the adsorbed complex. ", "zero_point_terms": "They are harmonic, from the vibrations of 17 atoms at and around the reacting bonds, with all the others held. DFT's are from central differences of 0.03 Å, which soften the turning of an X–H, so that a free H₂'s or HF's reads up to about 200i cm⁻¹. "}, "known_errors": ["Where 17 saddles from the same search were set against experiments, mostly for small molecules on silicon and metals, r²SCAN+rVV10's energy from the gas was off by 0.38 eV on average (70% of their mean size), and too low in 16. Against seven measured activation energies of eliminations from silanes, halodisilanes and germanes in the gas, r²SCAN+rVV10 with zero-point terms was off by 0.18 eV on average (8%), and missed our mark on the changes between like reactions (0.28 eV off, or about 100% of their mean size). On those molecules ωB97M-V (7%) and CCSD(T) (5%) met our marks. The highest step of one atom's removal didn't predict the measured activation energies of eight whole etches of Si and SiO₂, and missed our mark. Three of those, all by halogens or their atoms, had a stage for which no path to a stable product was found, and the other five were off by 0.8 eV on average (about 80%). These checks, and any counts of repeated searches, are from calculations in our DFT code, another code. The quickest 26 of 28 steps that were searched afresh in both codes had the same sort of outcome, though in one a search found only a part of the path. Their r²SCAN+rVV10 barriers and other energies differed by a mean 0.018 eV (under 2%), and by at most 0.05 eV but for two reaction energies (0.13 and 0.28 eV), whose searches probably found different products. The other 2 weren't compared.", "In a random 44 steps with a whole barrier, a harder search from another seed moved that by a mean 0.04 eV (3%), and lowered no highest saddle by over 0.05 eV, but in two it found only a barrier 0.3 or 0.5 eV (5 or 48%) higher. Of eight with a partial or stray path, it lowered one by 1.05 eV (75% of those barriers' mean). Of 11 with no barrier, it gave a saddle in one. ", "Energies are electronic ones, extrapolated to no smearing, with no zero-point, thermal or entropy terms and no spin–orbit coupling. They hold for this slab and coverage, and the slab's size wasn't varied for this case.", "A lower adsorbed form may still lie nearby. "], "doubts": ["The crystal's own narrow channels run straight through the slab, to its held back.", "Some of these results are doubtful; see the notes after them."], "reacting_bonds": {"mechanism_searched": "The reacting Si atom gains F, and the O atom from which it parts gains H. The proton goes by way of H₂O, which takes it and gives up one of its own.", "site_and_mechanism": "by a relay", "bonds_to_form": ["Si85–F162", "O164–H163", "O157–H165"], "bonds_to_break": ["F162–H163", "O164–H165", "Si85–O157"]}, "outcome": "Three saddles were found on the path. On the way other bonds change, and later change back (in intermediate 1, N100–H165 formed). A proton is held on the way by the surface's own N, so the surface helps this path as a base or a relay would. ", "values": [{"quantity": "barrier", "definition": "The energy of saddle 3 less that of the adsorbed complex. It's the path's largest rise from a minimum to a later saddle. The path itself starts 0.42 eV above the latter, and no barrier between those two was calculated.", "eV": {"r²SCAN+rVV10": 1.47, "HSE06-D3(BJ)": 1.53, "rev-vdW-DF2": 1.49, "RPBE": 1.64}, "agreement": "The slab's 3 methods with dispersion span 0.06 eV, or 4% of r²SCAN+rVV10's value.", "zero_point_term_to_add_eV": {"r²SCAN+rVV10": 0.03}}, {"quantity": "saddle's energy from the gas", "definition": "The energy of saddle 3 less that of the reactants apart. It's negative where the saddle lies below the gas's level.", "eV": {"r²SCAN+rVV10": 0.01, "HSE06-D3(BJ)": 0.21, "rev-vdW-DF2": 0.09, "RPBE": 0.82}, "agreement": "The slab's 3 methods with dispersion agree on the sign, and span 0.20 eV.", "zero_point_term_to_add_eV": {"r²SCAN+rVV10": 0.18}}, {"quantity": "reverse barrier", "definition": "The energy of saddle 3 less that of the path's end. It's the largest such rise on the way back from the path's end.", "eV": {"r²SCAN+rVV10": 1.5, "HSE06-D3(BJ)": 1.53, "rev-vdW-DF2": 1.4, "RPBE": 1.88}, "agreement": "The slab's 3 methods with dispersion span 0.13 eV, or 9% of r²SCAN+rVV10's value.", "zero_point_term_to_add_eV": {"r²SCAN+rVV10": -0.03}}, {"quantity": "adsorption energy", "definition": "The energy of the adsorbed complex less that of the reactants apart. It's negative where the gas binds, and includes a proton's move to a base. Only places near the reacting sites were searched.", "eV": {"r²SCAN+rVV10": -1.46, "HSE06-D3(BJ)": -1.32, "rev-vdW-DF2": -1.4, "RPBE": -0.82}, "agreement": "The slab's 3 methods with dispersion agree on the sign, and span 0.14 eV, or 10% of r²SCAN+rVV10's value. RPBE, without dispersion, has the same sign as r²SCAN+rVV10.", "zero_point_term_to_add_eV": {"r²SCAN+rVV10": 0.15}}, {"quantity": "reaction energy", "definition": "The energy of the products apart less that of the reactants apart. It's negative where the step releases energy. The surface after was relaxed from this path's last intermediate, and may not be in its lowest form.", "eV": {"r²SCAN+rVV10": -0.47, "HSE06-D3(BJ)": -0.41, "rev-vdW-DF2": -0.42, "RPBE": -0.86}, "agreement": "The slab's 3 methods with dispersion agree on the sign, and span 0.06 eV, or 13% of r²SCAN+rVV10's value. RPBE, without dispersion, has the same sign as r²SCAN+rVV10.", "zero_point_term_to_add_eV": {"r²SCAN+rVV10": 0.05}}, {"quantity": "reaction energy to the lowest product found", "definition": "The same equation's energy, to the lowest product found, which DFT reached by another path. No path to that product is given. This case's series take this value. Its route or site: by a relay. In it Si85 is bonded to F162, N99, N94 and N79; F162 is bonded to Si85.", "eV": {"r²SCAN+rVV10": -0.49, "HSE06-D3(BJ)": -0.42, "rev-vdW-DF2": -0.45, "RPBE": -0.88}, "agreement": "The slab's 3 methods with dispersion agree on the sign, and span 0.07 eV, or 14% of r²SCAN+rVV10's value. RPBE, without dispersion, has the same sign as r²SCAN+rVV10."}, {"quantity": "reaction energy before anything leaves", "definition": "The energy of the path's end less that of the reactants apart.", "eV": {"r²SCAN+rVV10": -1.49, "HSE06-D3(BJ)": -1.32, "rev-vdW-DF2": -1.31, "RPBE": -1.07}, "agreement": "The slab's 3 methods with dispersion agree on the sign, and span 0.18 eV, or 12% of r²SCAN+rVV10's value. RPBE, without dispersion, has the same sign as r²SCAN+rVV10.", "zero_point_term_to_add_eV": {"r²SCAN+rVV10": 0.21}}, {"quantity": "desorption energy of what leaves", "definition": "The energy of the products apart less that of the path's end. It includes the surface's relaxation afterwards, and no barrier to it was searched for.", "eV": {"r²SCAN+rVV10": 1.02, "HSE06-D3(BJ)": 0.91, "rev-vdW-DF2": 0.89, "RPBE": 0.21}, "agreement": "The slab's 3 methods with dispersion agree on the sign, and span 0.13 eV, or 13% of r²SCAN+rVV10's value. RPBE, without dispersion, has the same sign as r²SCAN+rVV10.", "zero_point_term_to_add_eV": {"r²SCAN+rVV10": -0.16}}], "rate_constants": {"about": "log₁₀ of rates in s⁻¹ over one saddle at one site, by harmonic transition-state theory. Each takes its method's energies, and r²SCAN+rVV10's quantum vibrations of the atoms that the zero-point terms cover, with those under 50 cm⁻¹ raised to that. The spread is that of the methods with dispersion. It isn't the whole error, since tunnelling, other paths, anharmonic motion and the other atoms' entropy are left out. None is given where a barrier is too low for the theory, or from a molecule that the method binds by under 3kT. They haven't been checked against measurements, and aren't rates of growth or etching.", "tables": [{"of": "From the adsorbed complex over saddle 3. ", "rates": [{"celsius": 25, "log10_per_second": {"r²SCAN+rVV10": -13.5, "HSE06-D3(BJ)": -14.5, "rev-vdW-DF2": -13.8, "RPBE": -16.3}, "spread_in_decades": 1.0}, {"celsius": 250, "log10_per_second": {"r²SCAN+rVV10": -2.7, "HSE06-D3(BJ)": -3.2, "rev-vdW-DF2": -2.8, "RPBE": -4.3}, "spread_in_decades": 0.5}, {"celsius": 600, "log10_per_second": {"r²SCAN+rVV10": 3.1, "HSE06-D3(BJ)": 2.8, "rev-vdW-DF2": 3.0, "RPBE": 2.1}, "spread_in_decades": 0.3}]}, {"of": "Backwards from the path's end over saddle 3. The molecule can desorb instead, so this doesn't rank gases by how readily they react.", "rates": [{"celsius": 25, "log10_per_second": {"r²SCAN+rVV10": -12.9, "HSE06-D3(BJ)": -13.4, "rev-vdW-DF2": -11.2, "RPBE": null}, "spread_in_decades": 2.2}, {"celsius": 250, "log10_per_second": {"r²SCAN+rVV10": -2.3, "HSE06-D3(BJ)": -2.6, "rev-vdW-DF2": -1.4, "RPBE": null}, "spread_in_decades": 1.2}, {"celsius": 600, "log10_per_second": {"r²SCAN+rVV10": 3.3, "HSE06-D3(BJ)": 3.1, "rev-vdW-DF2": 3.9, "RPBE": null}, "spread_in_decades": 0.8}]}]}, "notes": ["In the adsorbed complex a proton is already shared or has passed to a base, and no other bond has changed. That is the lowest state found before the highest saddle.", "Where two minima follow each other on the path, the saddle between them wasn't located. They can differ in conformation or in bonding.", "No saddle was located between intermediate 1 and intermediate 2. But a chain of 30 DFT points joins them, in steps of at most 0.45 Å for an atom and 0.15 Å for a bond, and in r²SCAN+rVV10 its top lies at -0.31 eV, against +0.01 eV for saddle 3."], "states": {"about": "All of these are r²SCAN+rVV10's, unless a key names another method. An atom's number is its place in the cell, and a bonded neighbour is any atom within about 1.3 times the sum of the covalent radii, which at a saddle can be a mere contact. Energies count from the surface before the step, with any arriving gas far away. An imaginary wavenumber is from DFT's curvature along a direction that the optimiser's model gave, so its size is roughly a lower limit. A slab's gap and edges are those of the whole thin slab at its k-points, surface states and underside included, so they aren't the material's own. Where a molecule has no bound empty level, its LUMO is a state of its box. The dipole is the whole cell's, and is positive where its positive end is on top. Bader's charges are from VASP's smooth valence density, in basins that critic2 found, and in tests lay up to 0.23 e from those of our DFT code (about 6% of Si's, and 10% of H's). ", "in_order": [{"state": "the surface before the step", "is": "a minimum", "lengths_Å": {"Si85–O157": 1.65}, "stiff_vibrations_per_cm": [1465, 1478, 1485, 2967, 3043, 3086, 3360, 3475], "bonded_neighbours_Å": {"Si85": "O157 1.65, N99 1.71, N94 1.72, N79 1.73", "O157": "C158 1.41, Si85 1.65"}, "bader_charges_e": {"Si85": 3.13, "O157": -1.41}, "gap_eV": {"r²SCAN+rVV10": 3.76, "HSE06-D3(BJ)": 4.23}, "band_edges_from_the_vacuum_eV": {"r²SCAN+rVV10": {"highest_filled": -4.3, "lowest_empty": -0.53}, "HSE06-D3(BJ)": {"highest_filled": -4.88, "lowest_empty": -0.65}}, "dipole_e_Å": 0.71, "angles_deg": {"Si85–O157–C158": 125}}, {"state": "the first arriving gas", "is": "a molecule of HF", "lengths_Å": {"F162–H163": 0.92}, "stiff_vibrations_per_cm": [4055], "bonded_neighbours_Å": {"F162": "H163 0.92", "H163": "F162 0.92"}, "bader_charges_e": {"F162": -0.77, "H163": 0.77}, "homo_lumo_gap_eV": {"r²SCAN+rVV10": 9.72, "HSE06-D3(BJ)": 10.73}}, {"state": "the second arriving gas", "is": "a molecule of H₂O", "lengths_Å": {"O164–H165": 0.96}, "stiff_vibrations_per_cm": [1629, 3778, 3882], "bonded_neighbours_Å": {"O164": "H165 0.96, H166 0.96", "H165": "O164 0.96"}, "bader_charges_e": {"O164": -1.25, "H165": 0.62}, "homo_lumo_gap_eV": {"r²SCAN+rVV10": 7.19, "HSE06-D3(BJ)": 7.95}}, {"state": "the adsorbed complex", "is": "a minimum off the path, the lowest that was found before the step's heavy atoms react, which may lie at another site", "energy_eV": -1.46, "lengths_Å": {"O164–H163": 2.59, "F162–H163": 1.37, "O164–H165": 0.99, "H163–N149": 1.12, "F162–H130": 1.91}, "bonded_neighbours_Å": {"H130": "N97 1.02", "N149": "H155 1.02, H152 1.02, H163 1.12, Si92 1.82", "F162": "none", "H163": "N149 1.12", "O164": "H166 0.96, H165 0.99", "H165": "O164 0.99"}, "bader_charges_e": {"H130": 0.49, "N149": -1.58, "F162": -0.81, "H163": 0.6, "O164": -1.33, "H165": 0.68, "sum over the atoms from the gas": -0.23}, "gap_eV": {"r²SCAN+rVV10": 3.96, "HSE06-D3(BJ)": 4.45}, "dipole_e_Å": 0.48, "other_bonds_since_the_reactants": "N149–H163 formed"}, {"state": "the path's start", "is": "a minimum", "energy_eV": -1.04, "lengths_Å": {"Si85–F162": 4.32, "O164–H163": 1.51, "O157–H165": 1.74, "F162–H163": 0.98, "O164–H165": 0.99, "Si85–O157": 1.68}}, {"state": "saddle 1", "is": "a saddle", "energy_eV": -0.22, "lengths_Å": {"Si85–F162": 3.68, "O164–H163": 1.14, "O157–H165": 2.51, "F162–H163": 1.23, "O164–H165": 1.4, "Si85–O157": 1.63}, "angles_deg": {"H163–F162–Si85": 70, "O157–Si85–F162": 58, "F162–H163–O164": 175, "H165–O164–H163": 109, "O164–H165–O157": 78, "Si85–O157–H165": 90}, "imaginary_wavenumber_per_cm": 733, "bonded_neighbours_Å": {"Si85": "O157 1.63, N99 1.70, N94 1.71, N79 1.72", "O157": "C158 1.42, Si85 1.63", "F162": "H163 1.23", "H163": "O164 1.14, F162 1.23", "O164": "H166 0.96, H163 1.14", "H165": "N100 1.19"}, "bader_charges_e": {"Si85": 3.14, "O157": -1.4, "F162": -0.82, "H163": 0.69, "O164": -1.28, "H165": 0.57}, "gap_eV": {"r²SCAN+rVV10": 4.11, "HSE06-D3(BJ)": 4.67}, "dipole_e_Å": 0.04, "other_bonds_since_the_reactants": "N100–H165 formed"}, {"state": "intermediate 1", "is": "a minimum", "energy_eV": -0.5, "lengths_Å": {"Si85–F162": 3.82, "O164–H163": 1.01, "O157–H165": 1.99, "F162–H163": 1.56, "O164–H165": 2.87, "Si85–O157": 1.65}, "other_bonds_since_the_reactants": "N100–H165 formed"}, {"state": "intermediate 2", "is": "a minimum", "energy_eV": -0.51, "lengths_Å": {"Si85–F162": 3.21, "O164–H163": 0.98, "O157–H165": 1.87, "F162–H163": 1.84, "O164–H165": 4.14, "Si85–O157": 1.65}, "other_bonds_since_the_reactants": "N100–H165 formed"}, {"state": "saddle 2", "is": "a saddle", "energy_eV": -0.37, "lengths_Å": {"Si85–F162": 2.32, "O164–H163": 1.0, "O157–H165": 1.69, "F162–H163": 1.61, "O164–H165": 4.04, "Si85–O157": 1.66}, "angles_deg": {"H163–F162–Si85": 108, "O157–Si85–F162": 78, "F162–H163–O164": 176, "H165–O164–H163": 65, "O164–H165–O157": 66, "Si85–O157–H165": 95}, "bonded_neighbours_Å": {"Si85": "O157 1.66, N99 1.70, N94 1.73, N79 1.80", "O157": "C158 1.42, Si85 1.66", "F162": "none", "H163": "O164 1.00", "O164": "H166 0.96, H163 1.00", "H165": "N100 1.05"}, "bader_charges_e": {"Si85": 3.13, "O157": -1.4, "F162": -0.84, "H163": 0.7, "O164": -1.35, "H165": 0.53}, "gap_eV": {"r²SCAN+rVV10": 4.03, "HSE06-D3(BJ)": 4.58}, "dipole_e_Å": 0.07, "other_bonds_since_the_reactants": "N100–H165 formed"}, {"state": "intermediate 3", "is": "a minimum", "energy_eV": -0.52, "lengths_Å": {"Si85–F162": 1.82, "O164–H163": 0.97, "O157–H165": 1.57, "F162–H163": 1.86, "O164–H165": 4.36, "Si85–O157": 1.72}, "other_bonds_since_the_reactants": "N100–H165 formed"}, {"state": "saddle 3", "is": "a saddle", "energy_eV": 0.01, "lengths_Å": {"Si85–F162": 1.67, "O164–H163": 0.97, "O157–H165": 1.04, "F162–H163": 2.23, "O164–H165": 4.19, "Si85–O157": 2.31}, "angles_deg": {"H163–F162–Si85": 109, "O157–Si85–F162": 70, "F162–H163–O164": 159, "H165–O164–H163": 45, "O164–H165–O157": 72, "Si85–O157–H165": 93}, "bonded_neighbours_Å": {"Si85": "F162 1.67, N99 1.71, N94 1.73, N79 1.78", "O157": "H165 1.04, C158 1.42", "F162": "Si85 1.67", "H163": "O164 0.97", "O164": "H163 0.97, H166 0.98", "H165": "O157 1.04"}, "bader_charges_e": {"Si85": 3.12, "O157": -1.25, "F162": -0.87, "H163": 0.62, "O164": -1.29, "H165": 0.63}, "gap_eV": {"r²SCAN+rVV10": 3.86, "HSE06-D3(BJ)": 4.35}, "dipole_e_Å": 0.29}, {"state": "intermediate 4", "is": "a point with small forces, and perhaps no true minimum", "energy_eV": -1.31, "lengths_Å": {"Si85–F162": 1.62, "O164–H163": 0.96, "O157–H165": 0.98, "F162–H163": 2.25, "O164–H165": 4.2, "Si85–O157": 4.04}, "bonded_neighbours_Å": {"Si85": "F162 1.62, N99 1.69, N94 1.70, N79 1.71", "O157": "H165 0.98, C158 1.43", "F162": "Si85 1.62", "H163": "O164 0.96", "O164": "H163 0.96, H166 0.98", "H165": "O157 0.98"}, "bader_charges_e": {"Si85": 3.15, "O157": -1.21, "F162": -0.87, "H163": 0.62, "O164": -1.29, "H165": 0.64}, "gap_eV": {"r²SCAN+rVV10": 4.03, "HSE06-D3(BJ)": 4.55}, "dipole_e_Å": 0.15}, {"state": "the path's end", "is": "a minimum", "energy_eV": -1.49, "lengths_Å": {"Si85–F162": 1.62, "O164–H163": 0.97, "O157–H165": 0.98, "F162–H163": 1.92, "O164–H165": 1.79, "Si85–O157": 5.5}, "bonded_neighbours_Å": {"Si85": "F162 1.62, N99 1.69, N79 1.71, N94 1.71", "O157": "H165 0.98, C158 1.42", "F162": "Si85 1.62", "H163": "O164 0.97", "O164": "H163 0.97, H166 0.99", "H165": "O157 0.98"}, "bader_charges_e": {"Si85": 3.14, "O157": -1.24, "F162": -0.87, "H163": 0.65, "O164": -1.33, "H165": 0.67}, "gap_eV": {"r²SCAN+rVV10": 3.98, "HSE06-D3(BJ)": 4.49}, "dipole_e_Å": 0.29}, {"state": "the surface after the step", "is": "a minimum", "lengths_Å": {"Si85–F162": 1.62}, "stiff_vibrations_per_cm": [3370, 3514], "bonded_neighbours_Å": {"Si85": "F162 1.62, N99 1.70, N94 1.71, N79 1.71", "F162": "Si85 1.62"}, "bader_charges_e": {"Si85": 3.14, "F162": -0.87}, "gap_eV": {"r²SCAN+rVV10": 3.91, "HSE06-D3(BJ)": 4.38}, "band_edges_from_the_vacuum_eV": {"r²SCAN+rVV10": {"highest_filled": -4.52, "lowest_empty": -0.61}, "HSE06-D3(BJ)": {"highest_filled": -5.14, "lowest_empty": -0.77}}, "dipole_e_Å": 0.52}, {"state": "the first leaving gas", "is": "a molecule of CH₄O", "lengths_Å": {"O157–H165": 0.96}, "stiff_vibrations_per_cm": [1365, 1462, 1486, 1497, 2977, 3032, 3106, 3793], "bonded_neighbours_Å": {"O157": "H165 0.96, C158 1.42", "H165": "O157 0.96"}, "bader_charges_e": {"O157": -1.16, "H165": 0.6}, "homo_lumo_gap_eV": {"r²SCAN+rVV10": 6.38, "HSE06-D3(BJ)": 7.04}}, {"state": "the second leaving gas", "is": "a molecule of H₂O", "lengths_Å": {"O164–H163": 0.96}, "stiff_vibrations_per_cm": [1630, 3777, 3881], "bonded_neighbours_Å": {"H163": "O164 0.96", "O164": "H166 0.96, H163 0.96"}, "bader_charges_e": {"H163": 0.6, "O164": -1.21}, "homo_lumo_gap_eV": {"r²SCAN+rVV10": 7.2, "HSE06-D3(BJ)": 7.96}}]}, "structures": {"about": "Positions in Å of the reacting groups and the atoms that hold them, with the vacuum along +z. The minima and saddles are r²SCAN+rVV10's. The slab is periodic in its plane, so two bonded atoms may be printed a cell apart."}, "notes_on_the_results": {"doubts": ["The path's start lies 0.42 eV above the adsorbed complex. No path up to it was converged, so a higher saddle may lie there."]}, "run_times": ["relaxations with the learned potential PET-MAD and D3(BJ) (161 atoms): 181 s on 8 vCPUs (AMD EPYC).", "search for the step's paths with the learned potential PET-MAD and D3(BJ) (166 atoms): 7,531 s on 16 vCPUs (Intel Xeon).", "starts for a second search with the learned potential PET-MAD and D3(BJ) (166 atoms): 526 s on 8 vCPUs (AMD EPYC).", "searches for saddles and their ends with a learned potential, and not DFT (166 atoms): 135 s on one shared H100.", "single points on a second search's paths with the learned potential PET-MAD and D3(BJ) (166 atoms): 458 s on 4 vCPUs (AMD EPYC).", "search for the lowest product with the learned potential PET-MAD and D3(BJ), 2 runs (163 to 166 atoms): 337 to 451 s each on 16 vCPUs (AMD EPYC).", "first guesses at the step's saddles with the learned potential PET-MAD and D3(BJ) (163 atoms): 566 s on 16 vCPUs (AMD EPYC).", "relaxations with a learned potential, and not DFT (157 atoms): 17 s on one shared H100.", "checks of the proposed structures with the learned potential PET-MAD and D3(BJ) (163 atoms): 77 s on 8 vCPUs (AMD EPYC).", "search for adsorbed complexes with the learned potential PET-MAD and D3(BJ), 6 runs (166 atoms): 774 to 995 s each on 16 vCPUs (AMD EPYC, Intel Xeon).", "single points of a molecule or a capped cluster in HSE06-D3(BJ), ωB97M-V, r²SCAN+rVV10, in a triple-zeta basis, in PySCF, 3 runs (2 to 6 atoms): 10 to 19 s each on 8 vCPUs (AMD EPYC)."]}